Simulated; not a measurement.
{"formula": "WTeBr9", "space_group": "P2_1/m", "property": "refractive index and optical absorption", "method": {"name": "r²SCAN+U+rVV10 by independent particles, moved to HSE06's gap, without excitons, local fields, phonons or spin–orbit coupling", "program": "dft", "known_error": "We have no test on magnets, and in our tests on 54 other crystals with direct gaps over 1.2 eV, it missed the refractive index measured below the gap by 3% on average."}, "notes": ["In a magnet one shift for all transitions is crude, and those within an ion's own shell, which colour many such crystals, are missing. If p, d or f levels of W and Te form a band edge, spin–orbit coupling mixes them, which can brighten a weak or forbidden transition, though not one that parity forbids, and can shrink the spread between polarisations.", "Spin–orbit coupling, which is left out, may change the gap and this spectrum.", "The onsets share the error of HSE06's gap. In our one test on a magnet of a 4d or 5d metal HSE06's gap was about 2 eV wider than the measured one, and in 44 magnetic insulators of 3d metals it missed by 0.7 eV on average.", "The remaining notes are on the crystal's structure and ground state.", "The magnetic orders were compared without spin–orbit coupling, which is strong on W, and can change which is lowest.", "r²SCAN+U+rVV10 can choose the wrong magnetic order, or give one to a crystal that really has none."], "caution": "The crystal's structure or ground state is in some doubt; see the notes after the results.", "structure": {"cell": {"a": 6.565, "b": 11.269, "c": 9.857, "beta": 103.03}, "sites": [["W", "2e", 0.1403, 0.25, 0.1404], ["Te", "2e", 0.2621, 0.25, 0.542], ["Br", "2e", 0.502, 0.25, 0.3158], ["Br", "2e", 0.7805, 0.25, 0.0011], ["Br", "2e", 0.9627, 0.25, 0.6641], ["Br", "4f", 0.0326, 0.0956, 0.3055], ["Br", "4f", 0.2566, 0.0918, 0.01], ["Br", "4f", 0.4657, 0.0823, 0.6782]], "relaxed_in": "r²SCAN+U+rVV10 (U = 3 eV on W)", "starting_structure": "a calculated one from the Materials Project"}, "values": {"refractive_index_at_long_wavelengths": 2.47, "electronic_permittivity": 6.12, "refractive_index_at_589_nm": 2.6, "refractive_index_at_589_nm_by_polarisation": {"at 30° from c": 2.43, "at 17° from a": 2.7, "along b": 2.67}, "birefringence_at_long_wavelengths": 0.115, "birefringence_at_589_nm": 0.27, "abbe_number": null, "onset_of_direct_absorption_at_1_per_μm_eV": 1.2, "onset_above_band_gap_eV": 0.13, "onset_of_direct_absorption_at_10_per_μm_eV": 2.44, "direct_absorption_at_589_nm_per_μm": 9.4, "efficiency_of_an_ideal_solar_cell_0.5_μm_thick_by_direct_absorption_percent": 26.0}, "ground_state": {"method": "r²SCAN+U+rVV10", "program": "dft", "energy_above_hull_meV_per_atom": 13, "magnetic_order": "antiferromagnetic"}, "notes_on_the_results": {"notes": ["Every transition is moved up by 0.12 eV, which makes the least direct gap 1.11 eV, as in HSE06. The band gap in HSE06 is 1.06 eV, and without phonons nothing is absorbed between the two.", "The transition across r²SCAN+U+rVV10's least direct gap is forbidden or nearly so: its Kane energy 2|p|²/m is under 0.01 eV. The first transition at that point whose mean Kane energy is 1 eV or more lies 2.22 eV higher.", "Some polarisation reaches 1 per μm at 1.16 eV, and at 1.73 eV all of them do, a spread of 0.57 eV. The first polarisation lies along b and the last at 8° from a, 90° apart. In between, the strongest absorption falls back to 0.68 per μm, at 1.52 eV.", "Up to 8 eV, the mean ε₂, smoothed by 0.1 eV, has 5 peaks, of which the lowest in energy and the most prominent are 1.1 at 1.3 eV, 7.9 at 3.4 eV, 6.2 at 4.6 eV and 3.2 at 6.9 eV.", "Light of 589 nm lies above the direct gap, so the index there is the real part of a complex one, which we haven't tested and which can change fast with the wavelength. The mean index doesn't rise from 656 nm to 486, where it is 2.77 and 2.77, so it has no Abbe number.", "Sunlight (AM1.5G) offers 45.1 mA/cm² above the band gap of 1.06 eV, of which a film 500 nm thick on a mirror, with no reflection at its front, absorbs 36.9. With only the radiative loss of a perfect absorber with that gap, a film's efficiency would be 26.0%.", "The remaining notes are on the crystal's structure and ground state.", "The gap in r²SCAN+U+rVV10 may be too narrow, but a U on Mo or W can also open a gap in a crystal that is really a metal."]}, "run_times": {"this_property": ["HSE06 single point with band energies, 2 runs (44 atoms, 4 k-points, bands at 8 k-points, spin-polarised): 99 s to 2.0 min each on 32 vCPUs (AMD EPYC).", "PBEsol+U single point, 2 runs (44 atoms, 4 k-points, spin-polarised): 27 to 29 s each on 4 vCPUs (AMD EPYC).", "PBEsol+U search for the lowest filling of the orbitals (44 atoms, 4 k-points, spin-polarised, light settings): 2.6 min on 16 vCPUs (AMD EPYC).", "r²SCAN+U+rVV10 single point with independent-particle optics (44 atoms, 30 k-points, 450 bands, k·p interpolation between the k-points, spin-polarised): 4.2 min on 16 vCPUs (AMD EPYC).", "r²SCAN+U+rVV10 single point with independent-particle optics (44 atoms, 30 k-points, 1 k-point for the optics, 91 empty bands, spin-polarised): 2.8 min on 16 vCPUs (AMD EPYC).", "Together these used 4.5 vCPU-hours."]}}